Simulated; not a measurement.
{"material": "amorphous Si₄₈B₃₀Al₁₄Sr₈ oxide", "family": "silicate glasses and oxynitrides", "design": {"base": "Si", "second": "Sr", "second_percent": 8, "third": "B", "third_percent": 30, "fourth": "Al", "fourth_percent": 14, "nitrogen": 0}, "nominal_atomic_percent": {"Al": 5.19, "B": 11.11, "O": 62.96, "Si": 17.78, "Sr": 2.96}, "method": "One cell of this glass, which learned potentials quenched from the melt and DFT then relaxed. One cell's values scatter about the glass's. Springs kept the hot anions from pairing. So fast a quench leaves more disorder than a real glass has, and the composition may really crystallise or unmix. VASP then calculated the cells in r²SCAN+rVV10 at one k-point, without spin. A cell counts as relaxed if no force is over 0.15 eV/Å. A learned potential proposes how the ions follow a strain or a field, and directions in which it slides are pinned. That can leave one cell's modulus a fifth too high. The moduli are Voigt's averages, an upper bound. Neighbours are counted within 1.32 times the cation's usual distance to its three nearest anions, and their means are over the cations. The mean bond length averages each kind of bond's median. The formation energy is from the elements' crystals and molecules, whose runs had their own cutoff and k-meshes, with no correction. The electrons' responses are plain r²SCAN's. The spectrum is of independent electrons on a finer mesh, with the empty bands raised by HSE06's shift. Tauc's line is fitted where α is 30,000 to 200,000 per cm, and no gap is given where it ends well below the cells' lowest transitions. The index is at 633 nm, from ε∞ in a finite field, with that spectrum's dispersion.", "check_against_measurements": {"summary": "Against measurements on dense films and bulk glasses of oxides and oxynitrides, this method's mean error, and its root-mean-square error in a change, were: density 1% low and 5% (45 cases); Young's modulus 18% low and 21% (29 cases); index 1% high and 3% (34 cases); dielectric constant κ 3% low and 37% (76 cases); Tauc gap 13% low and 23% (31 cases, and 1 with no value). Over amorphous materials of all sorts, they were 1% high and 2% for 50 bond lengths, and 1% high and 13% for 53 coordination numbers. No formation energy or thermal conductivity was compared.", "properties": {"density": {"bar": "met", "least_change_taken_as_resolved": "12%"}, "Young's modulus": {"bar": "missed, with an error in a change of 21% (23% among films), against a bar of 11% and 64% for predicting no change", "least_change_taken_as_resolved": "26%"}, "refractive index": {"bar": "missed, with an error in a change of 4.1% among films, against a bar of 3.5% and 19% for predicting no change", "least_change_taken_as_resolved": "7%"}, "dielectric constant κ": {"bar": "missed, with an error in a change of 37% (45% among films), against a bar of 15% and 90% for predicting no change", "least_change_taken_as_resolved": "57%"}, "Tauc gap": {"bar": "missed, with an error in a change of 23%, against a bar of 9% and 39% for predicting no change", "least_change_taken_as_resolved": "26%"}, "mean bond length": {"bar": "missed, with an error in a change of 2.7% among films, against a bar of 2% and 22% for predicting no change", "least_change_taken_as_resolved": "4%"}, "mean coordination number": {"bar": "missed, with an error in a change of 13% (15% among films), against a bar of 10% and 69% for predicting no change", "least_change_taken_as_resolved": "17%"}}}, "atoms_in_the_cell": {"Al": 5, "B": 11, "O": 63, "Si": 18, "Sr": 3}, "density_g_per_cm3": 2.47, "youngs_modulus_gpa": 53.463, "mean_coordination": 3.919, "mean_bond_length_angstrom": 1.73, "formation_energy_ev_per_atom": -2.893, "static_dielectric_constant": 4.791, "refractive_index": 1.519, "tauc_gap_ev": 6.997, "bulk_modulus_gpa": 33.605, "shear_modulus_gpa": 21.648, "electronic_dielectric_constant": 2.281, "hse06_gap_between_levels_at_gamma_ev": 5.928, "failures": [], "structure_from_the_learned_potential": {"cubic_cell_side_angstrom": 11.137, "positions_angstrom": {"Al": [[1.027, 2.296, 10.366], [7.962, 1.905, 6.229], [2.325, 6.916, 7.03], [3.54, 8.022, 3.007], [8.202, 8.959, 0.042]], "B": [[4.827, 10.274, 8.563], [0.877, 4.746, 4.477], [8.264, 10.131, 3.677], [1.438, 1.898, 2.155], [5.413, 4.576, 1.18], [7.909, 6.23, 3.694], [6.814, 6.667, 1.282], [5.926, 1.328, 8.217], [2.848, 0.072, 10.07], [4.97, 5.474, 3.412], [9.826, 0.147, 5.386]], "O": [[8.567, 5.072, 4.059], [1.061, 2.258, 0.95], [9.852, 8.749, 0.583], [2.197, 7.343, 1.693], [2.271, 10.856, 4.009], [6.01, 5.703, 0.679], [6.837, 1.148, 2.203], [2.405, 8.135, 8.3], [3.081, 10.905, 0.236], [2.52, 6.17, 10.545], [0.81, 7.432, 6.236], [2.127, 7.86, 4.017], [7.078, 1.745, 10.804], [9.276, 0.685, 6.488], [8.877, 3.393, 6.216], [2.763, 1.9, 2.594], [10.629, 2.285, 9.545], [8.14, 10.716, 0.355], [4.789, 0.636, 3.746], [0.058, 11.038, 5.254], [1.918, 3.724, 9.838], [1.834, 0.854, 9.674], [0.259, 9.539, 8.017], [8.754, 9.155, 2.887], [1.973, 5.487, 8.017], [4.646, 6.746, 3.127], [2.006, 4.091, 4.811], [0.938, 5.496, 3.343], [9.486, 8.48, 6.36], [10.901, 4.651, 5.285], [4.327, 4.967, 9.203], [3.898, 3.858, 6.53], [5.347, 5.063, 4.662], [7.097, 7.946, 7.074], [10.928, 7.32, 8.613], [6.932, 10.306, 3.854], [3.91, 8.432, 0.04], [7.064, 7.838, 0.699], [6.403, 6.733, 9.247], [0.501, 1.43, 3.1], [3.579, 10.637, 9.014], [5.184, 2.019, 9.156], [5.971, 5.22, 7.174], [1.465, 2.672, 7.049], [7.908, 8.958, 9.421], [5.546, 0.06, 7.835], [4.981, 4.48, 2.457], [4.083, 9.505, 2.342], [7.758, 7.253, 4.617], [9.135, 11.044, 4.233], [5.321, 9.036, 8.711], [3.795, 6.53, 6.226], [6.958, 1.669, 4.859], [10.802, 7.537, 2.716], [1.299, 8.52, 10.621], [3.071, 1.724, 5.324], [5.594, 10.662, 0.43], [0.121, 10.033, 2.616], [6.784, 4.123, 9.478], [7.131, 1.773, 7.775], [7.429, 6.275, 2.454], [5.221, 3.464, 0.376], [8.987, 5.958, 6.53]], "Si": [[2.523, 7.599, 0.093], [4.221, 9.87, 0.798], [2.56, 3.132, 6.003], [6.388, 0.715, 3.721], [6.719, 8.194, 8.641], [5.863, 5.29, 8.792], [1.01, 8.391, 9.05], [10.179, 8.913, 2.132], [9.275, 4.731, 5.456], [3.261, 1.026, 3.863], [1.156, 7.056, 3.027], [6.043, 2.901, 10.249], [0.681, 11.077, 3.702], [10.848, 8.142, 7.144], [2.714, 5.028, 9.388], [4.713, 5.218, 6.136], [6.88, 0.492, 0.734], [8.269, 7.388, 6.143]], "Sr": [[10.986, 4.137, 8.071], [1.771, 0.303, 7.192], [9.028, 0.631, 9.251]]}}, "structure_relaxed_by_dft": {"cubic_cell_side_angstrom": 11.092, "positions_angstrom": {"Al": [[1.003, 2.299, 10.332], [7.95, 1.897, 6.209], [2.316, 6.883, 6.982], [3.555, 7.992, 3.024], [8.173, 8.899, 0.033]], "B": [[4.791, 10.214, 8.541], [0.905, 4.74, 4.473], [8.195, 10.065, 3.666], [1.367, 1.961, 2.164], [5.353, 4.525, 1.163], [7.864, 6.201, 3.651], [6.746, 6.632, 1.252], [5.899, 1.295, 8.167], [2.835, 0.072, 10.078], [4.947, 5.412, 3.4], [9.798, 0.107, 5.375]], "O": [[8.559, 5.064, 4.02], [0.968, 2.31, 0.962], [9.813, 8.619, 0.575], [2.178, 7.353, 1.701], [2.27, 10.827, 3.892], [5.925, 5.67, 0.659], [6.874, 1.139, 2.189], [2.392, 8.118, 8.241], [3.115, 10.881, 0.288], [2.491, 6.162, 10.507], [0.788, 7.38, 6.191], [2.141, 7.855, 4.033], [7.066, 1.714, 10.733], [9.267, 0.677, 6.476], [8.854, 3.384, 6.184], [2.695, 1.993, 2.6], [10.585, 2.28, 9.469], [8.176, 10.658, 0.349], [4.764, 0.719, 3.662], [0.077, 10.948, 5.223], [1.936, 3.701, 9.819], [1.791, 0.826, 9.696], [0.232, 9.507, 7.975], [8.676, 9.11, 2.843], [1.969, 5.468, 7.983], [4.614, 6.682, 3.116], [2.035, 4.093, 4.82], [0.973, 5.482, 3.333], [9.427, 8.462, 6.303], [10.879, 4.657, 5.277], [4.323, 4.974, 9.176], [3.922, 3.817, 6.529], [5.36, 5.011, 4.645], [7.036, 7.938, 7.026], [10.864, 7.288, 8.57], [6.862, 10.263, 3.847], [3.906, 8.406, 0.048], [6.995, 7.812, 0.677], [6.44, 6.698, 9.217], [0.449, 1.453, 3.119], [3.556, 10.604, 9.008], [5.147, 1.993, 9.098], [5.983, 5.202, 7.15], [1.465, 2.678, 7.053], [7.887, 8.944, 9.367], [5.518, 0.026, 7.789], [4.937, 4.415, 2.445], [4.149, 9.454, 2.362], [7.687, 7.223, 4.575], [9.086, 10.944, 4.243], [5.278, 8.973, 8.707], [3.794, 6.489, 6.195], [6.942, 1.67, 4.842], [10.751, 7.526, 2.788], [1.299, 8.527, 10.569], [3.034, 1.697, 5.314], [5.63, 10.594, 0.419], [0.094, 10.015, 2.553], [6.767, 4.087, 9.447], [7.111, 1.742, 7.742], [7.372, 6.229, 2.415], [5.179, 3.409, 0.359], [8.938, 5.952, 6.495]], "Si": [[2.51, 7.591, 0.099], [4.255, 9.827, 0.819], [2.569, 3.117, 6.005], [6.363, 0.736, 3.694], [6.692, 8.167, 8.604], [5.865, 5.269, 8.769], [0.997, 8.361, 9.001], [10.118, 8.859, 2.121], [9.252, 4.724, 5.425], [3.231, 1.07, 3.819], [1.163, 7.049, 3.044], [6.017, 2.858, 10.193], [0.668, 11.033, 3.658], [10.782, 8.108, 7.093], [2.709, 5.013, 9.359], [4.723, 5.181, 6.117], [6.911, 0.475, 0.723], [8.204, 7.371, 6.096]], "Sr": [[10.929, 4.151, 8.052], [1.732, 0.327, 7.21], [9.028, 0.584, 9.185]]}}, "run_times": ["melt and quench on the learned potential PET-MAD-S 1.6 (with VASP's single points, to correct its pressure), 6 runs (97 to 100 atoms): 6,651 to 8,139 s each on 4 vCPUs (AMD EPYC).", "r²SCAN+rVV10 relaxation in VASP, 6 runs (97 to 100 atoms): 227 to 625 s each on 16 vCPUs (AMD EPYC, Intel Xeon).", "r²SCAN response to a field in VASP, 3 runs (97 to 100 atoms): 1,291 to 2,126 s each on 16 vCPUs (AMD EPYC).", "r²SCAN+rVV10 force constants in VASP, 3 runs (97 to 100 atoms): 475 to 581 s each on 16 vCPUs (AMD EPYC, Intel Xeon).", "r²SCAN+rVV10 elastic constants in VASP, 5 runs (97 to 100 atoms): 727 to 1,268 s each on 16 vCPUs (AMD EPYC, Intel Xeon).", "HSE06 levels in VASP, 3 runs (97 to 100 atoms): 131 to 215 s each on 16 vCPUs (AMD EPYC, Intel Xeon).", "r²SCAN optical spectrum in VASP, 3 runs (97 to 100 atoms): 390 to 940 s each on 16 vCPUs (AMD EPYC).", "r²SCAN response to a field in VASP (again, by damped steps, as the Born charges had missed their sum rule) (100 atoms): 1,884 s on 16 vCPUs (AMD EPYC)."]}